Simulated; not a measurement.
{"formula": "LaF3", "space_group": "P6_3cm", "property": "refractive index and optical absorption", "method": {"name": "r²SCAN by independent particles, moved to HSE06's gap, without excitons, local fields, phonons or spin–orbit coupling", "program": "dft", "known_error": "In our tests on 54 crystals with direct gaps over 1.2 eV, it missed the refractive index measured below the gap by 3% on average, while Abbe numbers were about a quarter too high, and absorption near the edge was often only half the measured."}, "notes": ["r²SCAN misplaces the f levels of La, so the transitions from or to them are unreliable.", "The onsets rest on HSE06's gap, which is too narrow in such halides, and leave out excitons, which lower a real edge and so take back part of that error. In our tests on five, that gap lay from 1.5 eV under the measured edge of absorption to 0.3 above it.", "The remaining notes are on the crystal's structure and ground state.", "The gap of a halide in r²SCAN is typically 25 to 35% too narrow, by our tests."], "caution": "Some of these results are doubtful; see the notes after them.", "values": {"refractive_index_at_long_wavelengths": 1.59, "electronic_permittivity": 2.51, "refractive_index_at_589_nm": 1.59, "birefringence_at_long_wavelengths": 0.002, "birefringence_at_589_nm": 0.002, "abbe_number": 110, "onset_of_direct_absorption_at_1_per_μm_eV": 9.93, "onset_above_band_gap_eV": 0.15, "onset_of_direct_absorption_at_10_per_μm_eV": 10.06, "direct_absorption_at_589_nm_per_μm": 0, "efficiency_of_an_ideal_solar_cell_0.5_μm_thick_by_direct_absorption_percent": 0.0}, "measured": ["Measured on LaF3 (P-3c1): refractive index 1.601 (single crystal, at 632.8 nm, 300 K).", "Measured on LaF3 (P-3c1): refractive index 1.602 (at 546 nm).", "Measured on LaF3 (P-3c1): refractive index 1.592 (single crystal, at 1064 nm, 300 K)."], "structure": {"cell": {"a": 7.179, "c": 7.348}, "sites": [["La", "6c", 0.3267, 0, 0], ["F", "2a", 0, 0, 0.0716], ["F", "4b", "1/3", "2/3", 0.4537], ["F", "6c", 0.2802, 0, 0.3312], ["F", "6c", 0.3755, 0, 0.6686]], "relaxed_in": "r²SCAN", "starting_structure": "a calculated one from the Materials Project"}, "ground_state": {"method": "r²SCAN", "program": "dft", "energy_above_hull_meV_per_atom": 0, "magnetic_order": "none"}, "notes_on_the_results": {"notes": ["Every transition is moved up by 2.73 eV, which makes the least direct gap 9.78 eV, as in HSE06. That is also its band gap.", "The transition across r²SCAN's least direct gap, at Γ, is forbidden or nearly so: its Kane energy 2|p|²/m is under 0.01 eV. The first transition at that point whose mean Kane energy is 1 eV or more lies 2.10 eV higher.", "The polarisations' onsets lie close together: their spread, from where one reaches 1 per μm to where all do, is 0.01 eV.", "Up to 17 eV, the mean ε₂, smoothed, has peaks of 1.9 at 10.4 eV and 5.5 at 13.6 eV.", "Spin–orbit coupling, which is left out, narrows the least direct gap by 0.09 eV, and may move the onsets by as much."]}, "run_times": {"this_property": ["HSE06 single point with band energies (24 atoms, 3×3×3 k-mesh, bands at 4 k-points): 41 s on 16 vCPUs (AMD EPYC).", "r²SCAN single point with independent-particle optics, 2 runs (24 atoms, 4×4×4 k-mesh): 37 s (1 k-point for the optics, 125 empty bands) and 20 min (153 empty bands) on 4 vCPUs (AMD EPYC).", "Together these used 93 vCPU-minutes."]}}